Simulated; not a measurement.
{"formula": "BiCuOSe", "space_group": "P4/nmm", "property": "Seebeck coefficient against doping and temperature", "of": {"carriers": "holes"}, "method": {"name": "Boltzmann equation at a constant relaxation time, on HSE06's bands with spin–orbit coupling, as our own script fitted them to its levels and r²SCAN's", "program": "The DFT code and BoltzTraP2 26.3.1", "known_error": "In our tests on 16 doped crystals with gaps under 1 eV in r²SCAN, it missed 66 measured coefficients by 20 μV/K in the median, and nine in ten by under 70. Our checks add no k-points between the lines that a note describes, so a value can occasionally be off by several times what they show, above all where many bands cross near an edge, as in a supercell."}, "notes": ["Each mass is that of one parabolic band with as many holes and the same conductivity or Seebeck coefficient. Those are of the holes alone, and count the undoped crystal's own among them.", "The values without an axis are for grains of all orientations side by side.", "While one sign of carrier conducts, the coefficient depends on how the relaxation time changes with energy, and not on its length. The second set of values has scattering in proportion to the density of states, which in doped crystals missed measurements by more, nearly always falling short, and sometimes had the wrong sign.", "Doping only moves the Fermi level in the static crystal's bands, which is crude at 10²¹ per cm³. Phonon drag and polarons are left out, and whether the crystal can be so doped or so heated isn't calculated.", "The remaining notes are on the crystal's structure and ground state.", "The ground state's two gaps alone don't show whether spin–orbit coupling has inverted the bands.", "r²SCAN puts Cu's and Ag's filled d levels too high, so such a compound's gap is typically 0.6 to 1.1 eV too narrow, and can close.", "With spin–orbit coupling a gap in r²SCAN is usually too narrow, unless the bands are inverted, so it needn't be nearer the real one than the gap without."], "caution": "Some of these results are doubtful; see the notes after them.", "values": {"net_doping_per_cm3": [1e+18, 1e+19, 1e+20, 1e+21], "seebeck_coefficient_microvolt_per_K": {"300 K": [652, 455, 264, 104], "600 K": [710, 544, 347, 157], "900 K": [-138, 467, 384, 191]}, "seebeck_coefficient_with_scattering_by_density_of_states_microvolt_per_K": {"300 K": [560, 363, 176, 55], "600 K": [-28, 477, 297, 139], "900 K": [-388, -284, 332, 194]}, "seebeck_coefficient_by_axis_microvolt_per_K": {"a": {"300 K": [653, 456, 266, 107], "600 K": [714, 548, 352, 163], "900 K": [-148, 468, 390, 197]}, "c": {"300 K": [648, 450, 259, 88], "600 K": [692, 518, 320, 122], "900 K": [-55, 457, 343, 141]}}, "conductivity_over_relaxation_time_1e18_per_ohm_m_s": {"300 K": [0.038, 0.38, 3.6, 28], "600 K": [0.027, 0.26, 2.6, 22], "900 K": [0.15, 0.24, 2.1, 19]}, "conductivity_over_relaxation_time_by_axis_1e18_per_ohm_m_s": {"a": {"300 K": [0.047, 0.47, 4.5, 35], "600 K": [0.035, 0.34, 3.3, 29], "900 K": [0.2, 0.32, 2.8, 26]}, "c": {"300 K": [0.019, 0.19, 1.8, 14], "600 K": [0.012, 0.12, 1.2, 9.3], "900 K": [0.049, 0.093, 0.83, 6.8]}}, "undoped_seebeck_coefficient_microvolt_per_K": {"600 K": -327, "900 K": -252}, "undoped_seebeck_coefficient_with_scattering_by_density_of_states_microvolt_per_K": {"600 K": -562, "900 K": -370}, "undoped_seebeck_coefficient_by_axis_microvolt_per_K": {"a": {"600 K": -342, "900 K": -261}, "c": {"600 K": -232, "900 K": -179}}, "undoped_conductivity_over_relaxation_time_1e18_per_ohm_m_s": {"600 K": 0.0091, "900 K": 0.18}, "undoped_conductivity_over_relaxation_time_by_axis_1e18_per_ohm_m_s": {"a": {"600 K": 0.012, "900 K": 0.24}, "c": {"600 K": 0.0036, "900 K": 0.055}}, "undoped_carriers_of_each_sign_per_cm3": {"600 K": 7.3e+16, "900 K": 1.6e+18}, "fermi_level_below_the_valence_band_top_eV": {"300 K": [-0.12, -0.06, 0.0, 0.09], "600 K": [-0.32, -0.2, -0.08, 0.06], "900 K": [-0.48, -0.36, -0.18, 0.02]}, "conductivity_mass_in_electron_masses": {"300 K": [0.74, 0.75, 0.78, 1.0], "600 K": [1.1, 1.1, 1.1, 1.3], "900 K": [1.3, 1.3, 1.3, 1.4]}, "seebeck_mass_in_electron_masses": {"300 K": [3.4, 3.4, 3.5, 3.8], "600 K": [3.4, 3.4, 3.4, 3.3], "900 K": [3.1, 3.1, 3.1, 3.0]}, "highest_power_factor_over_relaxation_time_1e10_W_per_m_K2_s": {"300 K": 35, "600 K": 57, "900 K": 71}, "doping_at_that_power_factor_per_cm3": {"300 K": 5e+20, "600 K": 7e+20, "900 K": 1e+21}, "seebeck_coefficient_at_that_power_factor_microvolt_per_K": {"300 K": 154, "600 K": 182, "900 K": 191}, "gap_of_these_bands_eV": 0.72}, "structure": {"origin_choice": 2, "cell": {"a": 3.916, "c": 9.035}, "sites": [["Bi", "2c", 0.25, 0.25, 0.3612], ["Cu", "2a", 0.75, 0.25, 0], ["O", "2b", 0.75, 0.25, 0.5], ["Se", "2c", 0.25, 0.25, 0.8276]], "relaxed_in": "r²SCAN", "starting_structure": "a calculated one from the Materials Project"}, "ground_state": {"method": "r²SCAN", "program": "dft", "energy_above_hull_meV_per_atom": 0, "magnetic_order": "none"}, "notes_on_the_results": {"notes": ["The bands are r²SCAN's, corrected by a fit to HSE06's own levels at 40 k-points. Near the edges the fit misses a point that is left out of it by about 4 meV, on average.", "The bands have a gap of 0.72 eV, against a gap of 0.21 eV in r²SCAN with spin–orbit coupling.", "Within 0.3 eV of their top, the valence bands have maxima at Z (one valley), at a point near k = (0.18, 0.18, 0) (4 valleys, 0.01 eV lower), at a point near k = (0.26, 0, 0.5) (4 valleys, 0.05 eV lower) and at Z (one valley, 0.22 eV lower). Here k is in the reciprocal axes of the conventional cell. Valleys with a barrier of under 15 meV between them count as one. Where two bands cross, the interpolation can make the crossing look like a valley.", "The sums count the calculated bands' states within 1.2 eV of the band edges, with BoltzTraP2's limit on the Fermi function's argument (fd._FD_XMAX) set to 60. For the second set, our script finds the mean squared velocity at each energy in bins of 0.005 meV, on up to eight randomly shifted k-meshes.", "BoltzTraP2 interpolated the bands from 1,183 k-points that symmetry leaves distinct, and misses further points near the edges by about 1 meV. The crystal's lattice planes lie up to 9.0 Å apart, so each k-point near a band edge was put on a line of 16 across the zone, at right angles to those planes. As a check, the sums were repeated with lines of half as many, and with a Fourier series that is smoother from one line to the next, each time with other random shifts. That changes the given tables of Seebeck coefficients and conductivities by 1% or less, with a coefficient's size taken as at least 86 μV/K and at most 500.", "The undoped crystal's own electrons and holes change the coefficient by 10 μV/K or more up to 10¹⁸ per cm³ at 600 K and up to 10¹⁹ at 900 K, and the second set's often at heavier doping and lower temperature too. Those values, of which some even have their sign reversed, hang on the gap, and on giving electrons and holes the same relaxation time.", "The undoped values hang on the gap, and the coefficient above all on the assumption that electrons and holes have the same relaxation time. At 600 K they hold only for a perfect crystal, since a real one's defects can outnumber so few carriers. At 300 K so few carriers cross the gap that they aren't given.", "The highest power factor is sought among the dopings of 10¹⁷ to 10²¹ per cm³ that give the coefficient the carriers' own sign, and leave the Fermi level within 0.5 eV of the gap. At 900 K it is still rising at one of those limits."]}, "run_times": {"this_property": ["r²SCAN+SOC single point with band energies, 11 runs (8 atoms, 128 k-points): from 9 s (bands at 40 k-points) to 47 s (bands at 119 k-points) on 16 vCPUs, summing to 4.1 min.", "r²SCAN+SOC single point with band energies, 3 runs (8 atoms, 128 k-points): from 12 s (bands at 3 k-points) to 16 s (bands at 15 k-points) on 4 vCPUs, summing to 41 s.", "Gaussian-process model of a hybrid's correction to the bands, 3 runs: 1 to 3 s each on 4 vCPUs (Intel Xeon), summing to 6 s.", "HSE06+SOC single point with band energies, 2 runs (8 atoms, 36 k-points, light settings): 55 s (bands at 12 k-points) and 76 s (bands at 18 k-points) on 16 vCPUs (AMD EPYC).", "BoltzTraP2, band interpolation and Boltzmann transport, 3 runs (8 atoms, 6 bands): from 34 s to 61 s (both of those: 1,183 irreducible k-points) on 4 vCPUs (AMD EPYC), summing to 2.2 min.", "BoltzTraP2, band interpolation and search for valleys (8 atoms, 6 bands, 354 irreducible k-points): 20 s on 4 vCPUs (AMD EPYC).", "Together these used 1.9 vCPU-hours."]}}